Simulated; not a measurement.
{"title": "NH₂* → NH* + H*, at the two atoms of one dimer (Ge–NH₂ and Ge–H) on Ge(001)-2×1", "sort": "decomposition of an adsorbed fragment", "process": "epitaxy on Ge from the vapour, or its doping, pretreatment or contamination", "equation": "NH₂* → NH* + H*", "surface": "Ge(001)-2×1: rows of dimers, eight to a cell. It is clean but for the reacting site. The site is the two atoms of one dimer (Ge and Ge), of which the first bears NH₂ and the second H. In the equation, * marks a group on the surface.", "series": [{"series": "decomposition of an adsorbed fragment, as the reaction changes (crystal: Ge; face: (001)-2×1; cover of the other sites: none; site: the two atoms of one dimer; other atom's group: H)", "what_changes": "the reaction", "here": "NH₂* → NH* + H*, at the two atoms of one dimer (Ge–NH₂ and Ge–H)"}, {"series": "decomposition of an adsorbed fragment, as the crystal changes (reaction: NH₂* → NH* + H*; face: (001)-2×1; cover of the other sites: none; site: the two atoms of one dimer; other atom's group: H)", "what_changes": "the crystal", "here": "Ge, at the two atoms of one dimer (Ge–NH₂ and Ge–H)"}, {"series": "decomposition of an adsorbed fragment, as the site changes (reaction: NH₂* → NH* + H*; crystal: Ge; face: (001)-2×1; cover of the other sites: none; other atom's group: H)", "what_changes": "the site", "here": "at the two atoms of one dimer (Ge–NH₂ and Ge–H)"}], "method": {"slab": "The slab has 7 atomic layers, and was built at the bulk's r²SCAN+rVV10 lattice constants. Its lowest two layers are held, as is the underside's ending of H. The top's reconstruction and cover were chosen, and weren't tested against others. For this record DFT relaxed all but the 64 held atoms of the slab's 148 (Ge₁₁₂NH₃₅), in a periodic cell of 16.00 by 16.00 Å at 90° (2.56 nm²) that is 25 Å high.", "dft": "Plane-wave PAW DFT in our DFT code, with a cutoff of 510 eV (around which the plane waves fade out), the single k-point (0.25, 0.25), Gaussian smearing of 0.02 eV and a dipole correction. Structures were converged on r²SCAN+rVV10's own forces, to 0.03 eV/Å unless a doubt says otherwise, by our optimiser, in which a learned potential only chooses the next point. Each energy is then a single point with a search for lower electronic states, magnetic ones included. The values in HSE06-D3(BJ), rev-vdW-DF2 and RPBE are such single points on r²SCAN+rVV10's structures, and not those methods' own minima or saddles. RPBE has no dispersion term, so can put a state that dispersion binds, as it does a large adsorbed molecule, far too high.", "search": "Paths were searched with the potential PET-MAD (PET-MAD-S 1.6, learned from r²SCAN without spin), with D3(BJ) added. From 18 choices of reacting atoms it relaxed 105 poses with the bonds half made, tried to climb from 16 of them to saddles, and drove the bonds from 10 other starts, and found 11 paths, repeats included. The choices were of these sorts: the group's H moves to a surface Ge atom that is two bonds from its site, and its N atom bonds to a surface Ge atom that is bonded to its site; the group's H moves to a surface Ge atom that is two bonds from its site, and its N atom bonds to a surface Ge atom that is two bonds from its site; the group's H moves to a surface Ge atom that is three or more bonds from its site, and its N atom bonds to a surface Ge atom that is bonded to its site; the group's H moves to a surface Ge atom that is three or more bonds from its site, and its N atom bonds to a surface Ge atom that is two bonds from its site. 6 of the lowest paths were then tried in DFT. The record gives one that runs downhill from the gas if there is one, and otherwise the lowest, preferring those without side reactions. Each saddle has a negative curvature in DFT, and was followed down on both sides. A lower path, or another reaction altogether, may exist.", "zero_point_terms": "They are harmonic, from the vibrations of 13 atoms at and around the reacting bonds, with all the others held. Each is for r²SCAN+rVV10's own states, and needn't suit a method whose value is between others.", "warnings": "The optimiser's points go through the program's interface for dynamics, which can warn of a trajectory's energy whenever the search jumps to an unrelated structure. A real change of electronic state at a given structure shows against its single point, and is then listed as a doubt."}, "known_errors": ["This sort of step missed our check against measurements. Against a barrier that we estimated from the measured lifetime of SiH₃ on Si(001) and an assumed prefactor, with zero-point terms added and the lowest of our mechanisms, r²SCAN+rVV10 was 0.34 eV too low (36% of its size). On the same structures the error was 0.34 eV (37%) in HSE06-D3(BJ), 0.53 eV (56%) in rev-vdW-DF2, 0.40 eV (43%) in RPBE.", "In 94 random steps of this kind, a second search with two to four times the tries found a path more than 0.1 eV lower, or one with no barrier, in 6, where barriers averaged 1.0 eV. Six slower ones hadn't ended, and neither search can find a mechanism that wasn't among its routes.", "On our structures, mostly of non-metals, VASP's single points repeated 133 of r²SCAN+rVV10's barriers to 0.008 eV on average (1% of their mean size), and 159 reaction energies to 0.012 eV (1%). A finer k-mesh moved such values by under 0.01 eV on average (under 1%), and by 0.17 eV at most.", "Energies are electronic ones, extrapolated to no smearing, with no zero-point, thermal or entropy terms and no spin–orbit coupling. They hold for this slab and coverage, and the slab's size wasn't varied for this case."], "reacting_bonds": {"site_and_mechanism": "the group's H moves to a surface Ge atom that is three or more bonds from its site, and its N atom bonds to a surface Ge atom that is bonded to its site", "bonds_to_form": ["H148–Ge8", "N146–Ge12"], "bonds_to_break": ["N146–H148"], "bonds_free_to_break_or_stay": ["Ge11–Ge12"]}, "outcome": "Two saddles were found on the path.", "values": [{"quantity": "barrier", "definition": "The energy of saddle 2 less that of the surface before the step. It's the path's largest rise from a minimum to a later saddle.", "eV": {"r²SCAN+rVV10": 1.96, "HSE06-D3(BJ)": 2.15, "rev-vdW-DF2": 1.73, "RPBE": 1.97}, "agreement": "The slab's 3 methods with dispersion span 0.42 eV, or 21% of r²SCAN+rVV10's value.", "zero_point_term_to_add_eV": {"r²SCAN+rVV10": -0.15}}, {"quantity": "reverse barrier", "definition": "The energy of saddle 1 less that of intermediate 2. It's the largest such rise on the way back from the path's end.", "eV": {"r²SCAN+rVV10": 1.32, "HSE06-D3(BJ)": 1.39, "rev-vdW-DF2": 1.23, "RPBE": 1.23}, "agreement": "The slab's 3 methods with dispersion span 0.16 eV, or 12% of r²SCAN+rVV10's value.", "zero_point_term_to_add_eV": {"r²SCAN+rVV10": -0.07}}, {"quantity": "reaction energy", "definition": "The energy of the path's end less that of the surface before the step. It's negative where the step releases energy. The product is the minimum in which this path ends, and may not be the lowest.", "eV": {"r²SCAN+rVV10": 0.65, "HSE06-D3(BJ)": 0.75, "rev-vdW-DF2": 0.65, "RPBE": 0.81}, "agreement": "The slab's 3 methods with dispersion agree on the sign, and span 0.10 eV, or 15% of r²SCAN+rVV10's value. RPBE, without dispersion, has the same sign as r²SCAN+rVV10.", "zero_point_term_to_add_eV": {"r²SCAN+rVV10": -0.1}}, {"quantity": "reaction energy to the lowest product found", "definition": "The same equation's energy, to the lowest product of a separate search over sites and conformers, which a learned potential proposed and DFT relaxed. No path to that product was calculated. This case's series take this value. Its route or site, before it relaxed: the group's H moves to a surface Ge atom that is two bonds from its site, and its N atom bonds to a surface Ge atom that is bonded to its site. In it Ge7 is bonded to H148, Ge23, Ge19 and Ge8; Ge11 is bonded to N146, Ge27 and Ge23; Ge12 is bonded to H145, N146, Ge24 and Ge28; N146 is bonded to H147, Ge11 and Ge12; H148 is bonded to Ge7.", "eV": {"r²SCAN+rVV10": 0.51, "HSE06-D3(BJ)": 0.63, "rev-vdW-DF2": 0.53, "RPBE": 0.72}, "agreement": "The slab's 3 methods with dispersion agree on the sign, and span 0.12 eV, or 24% of r²SCAN+rVV10's value. RPBE, without dispersion, has the same sign as r²SCAN+rVV10."}], "rate_constants": {"about": "log₁₀ of rates in s⁻¹ over one saddle at one site, by harmonic transition-state theory. Each takes its method's energies, and r²SCAN+rVV10's quantum vibrations of the atoms that the zero-point terms cover, with those under 50 cm⁻¹ raised to that. The spread is that of the methods with dispersion. It isn't the whole error, since tunnelling, other paths, anharmonic motion and the other atoms' entropy are left out. None is given where a barrier is too low for the theory, or from a molecule that the method binds by under 3kT. They haven't been checked against measurements, and aren't rates of growth or etching.", "tables": [{"of": "From the surface before the step over saddle 2.", "rates": [{"celsius": 300, "log10_per_second": {"r²SCAN+rVV10": -3.8, "HSE06-D3(BJ)": -5.5, "rev-vdW-DF2": -1.8, "RPBE": -3.9}, "spread_in_decades": 3.7}, {"celsius": 400, "log10_per_second": {"r²SCAN+rVV10": -1.5, "HSE06-D3(BJ)": -2.9, "rev-vdW-DF2": 0.2, "RPBE": -1.6}, "spread_in_decades": 3.1}, {"celsius": 500, "log10_per_second": {"r²SCAN+rVV10": 0.3, "HSE06-D3(BJ)": -1.0, "rev-vdW-DF2": 1.8, "RPBE": 0.2}, "spread_in_decades": 2.8}]}, {"of": "Backwards from intermediate 2 over saddle 1.", "rates": [{"celsius": 300, "log10_per_second": {"r²SCAN+rVV10": 2.1, "HSE06-D3(BJ)": 1.4, "rev-vdW-DF2": 2.9, "RPBE": 2.8}, "spread_in_decades": 1.5}, {"celsius": 400, "log10_per_second": {"r²SCAN+rVV10": 3.8, "HSE06-D3(BJ)": 3.2, "rev-vdW-DF2": 4.5, "RPBE": 4.4}, "spread_in_decades": 1.3}, {"celsius": 500, "log10_per_second": {"r²SCAN+rVV10": 5.0, "HSE06-D3(BJ)": 4.5, "rev-vdW-DF2": 5.6, "RPBE": 5.6}, "spread_in_decades": 1.1}]}]}, "notes": ["Where two minima follow each other on the path, the saddle between them wasn't located. They can differ in conformation or in bonding."], "states": {"about": "All of these are r²SCAN+rVV10's, unless a key names another method. An atom's number is its place in the cell, and a bonded neighbour is any atom within about 1.3 times the sum of the covalent radii, which at a saddle can be a mere contact. Energies count from the surface before the step, with any arriving gas far away. An imaginary wavenumber is from DFT's curvature along a direction that the optimiser's model gave, so its size is a lower limit. Stiff vibrations are the harmonic ones above 1300 cm⁻¹, of the atoms around the reacting bonds alone. Bader's charges are left out where their basins were doubtful, and on a slab with covalent bonds between like atoms, where their signs can mislead. Löwdin's are on another scale, and are too positive by the electrons that their orbitals miss, as their mean shows. A slab's gap and edges are those of the whole thin slab at its k-points, surface states and underside included, so they aren't the material's own. Those points omit Γ, so they can overstate even the slab's gap, and serve only to compare states. The dipole is the whole cell's, and is positive where its positive end is on top.", "in_order": [{"state": "the surface before the step", "is": "a minimum", "energy_eV": 0.0, "lengths_Å": {"H148–Ge8": 4.9, "N146–Ge12": 3.57, "N146–H148": 1.01, "Ge11–Ge12": 2.49}, "stiff_vibrations_per_cm": [1561, 2040, 3489, 3587], "bonded_neighbours_Å": {"Ge8": "Ge7 2.51, Ge20 2.53, Ge24 2.53", "Ge11": "N146 1.85, Ge27 2.46, Ge23 2.49, Ge12 2.49", "Ge12": "H145 1.54, Ge24 2.46, Ge28 2.46, Ge11 2.49", "N146": "H147 1.01, H148 1.01, Ge11 1.85", "H148": "N146 1.01"}, "loewdin_charges_e": {"Ge8": -0.1, "Ge11": 0.43, "Ge12": 0.07, "N146": -0.8, "H148": 0.33, "mean of all atoms": 0.03}, "gap_eV": {"r²SCAN+rVV10": 0.74, "HSE06-D3(BJ)": 1.09}, "band_edges_from_the_vacuum_eV": {"r²SCAN+rVV10": {"highest_filled": -5.06, "lowest_empty": -4.32}, "HSE06-D3(BJ)": {"highest_filled": -5.17, "lowest_empty": -4.08}}, "dipole_e_Å": 0.0}, {"state": "the path's start", "is": "a minimum", "energy_eV": 0.0, "lengths_Å": {"H148–Ge8": 5.73, "N146–Ge12": 3.58, "N146–H148": 1.01, "Ge11–Ge12": 2.49}}, {"state": "saddle 1", "is": "a saddle", "energy_eV": 1.49, "lengths_Å": {"H148–Ge8": 3.92, "N146–Ge12": 2.3, "N146–H148": 1.02, "Ge11–Ge12": 2.59}, "angles_deg": {"N146–H148–Ge8": 113, "H148–N146–Ge12": 116, "Ge11–Ge12–N146": 47}, "imaginary_wavenumber_per_cm": 196, "stiff_vibrations_per_cm": [1513, 1952, 3441, 3555], "bonded_neighbours_Å": {"Ge8": "Ge7 2.52, Ge20 2.52, Ge24 2.52", "Ge11": "N146 1.97, Ge23 2.47, Ge27 2.47, Ge12 2.59", "Ge12": "H145 1.55, N146 2.30, Ge24 2.47, Ge28 2.47, Ge11 2.59", "N146": "H147 1.02, H148 1.02, Ge11 1.97, Ge12 2.30", "H148": "N146 1.02"}, "loewdin_charges_e": {"Ge8": -0.12, "Ge11": 0.29, "Ge12": 0.3, "N146": -0.74, "H148": 0.33, "mean of all atoms": 0.03}, "gap_eV": {"r²SCAN+rVV10": 0.46, "HSE06-D3(BJ)": 0.76}, "dipole_e_Å": 0.2}, {"state": "intermediate 1", "is": "a minimum", "energy_eV": 1.28, "lengths_Å": {"H148–Ge8": 3.64, "N146–Ge12": 2.0, "N146–H148": 1.02, "Ge11–Ge12": 2.86}, "other_bonds_since_the_reactants": "Ge11–Ge39 and Ge11–Ge43 formed"}, {"state": "intermediate 2", "is": "a minimum", "energy_eV": 0.17, "lengths_Å": {"H148–Ge8": 3.58, "N146–Ge12": 2.0, "N146–H148": 1.02, "Ge11–Ge12": 3.79}, "stiff_vibrations_per_cm": [1553, 2006, 3414, 3485], "bonded_neighbours_Å": {"Ge8": "Ge7 2.52, Ge20 2.52, Ge24 2.53", "Ge11": "N146 2.11, Ge23 2.53, Ge27 2.53", "Ge12": "H145 1.55, N146 2.00, Ge28 2.45, Ge24 2.45", "N146": "H147 1.02, H148 1.02, Ge12 2.00, Ge11 2.11", "H148": "N146 1.02"}, "loewdin_charges_e": {"Ge8": -0.14, "Ge11": 0.13, "Ge12": 0.38, "N146": -0.67, "H148": 0.33, "mean of all atoms": 0.03}, "gap_eV": {"r²SCAN+rVV10": 0.7, "HSE06-D3(BJ)": 1.06}, "dipole_e_Å": 0.17}, {"state": "saddle 2", "is": "a saddle", "energy_eV": 1.96, "lengths_Å": {"H148–Ge8": 1.74, "N146–Ge12": 1.92, "N146–H148": 1.7, "Ge11–Ge12": 3.53}, "angles_deg": {"N146–H148–Ge8": 142, "H148–N146–Ge12": 96, "Ge11–Ge12–N146": 26}, "imaginary_wavenumber_per_cm": 1054, "stiff_vibrations_per_cm": [2016, 3458], "bonded_neighbours_Å": {"Ge8": "H148 1.74, Ge7 2.45, Ge24 2.46, Ge20 2.55", "Ge11": "N146 1.99, Ge23 2.53, Ge27 2.66", "Ge12": "H145 1.55, N146 1.92, Ge24 2.42, Ge28 2.48", "N146": "H147 1.02, Ge12 1.92, Ge11 1.99", "H148": "Ge8 1.74"}, "loewdin_charges_e": {"Ge8": -0.05, "Ge11": 0.2, "Ge12": 0.42, "N146": -0.72, "H148": 0.09, "mean of all atoms": 0.03}, "gap_eV": {"r²SCAN+rVV10": 0.69, "HSE06-D3(BJ)": 1.04}, "dipole_e_Å": 0.07}, {"state": "the path's end", "is": "a minimum", "energy_eV": 0.65, "lengths_Å": {"H148–Ge8": 1.54, "N146–Ge12": 1.85, "N146–H148": 4.37, "Ge11–Ge12": 3.51}, "stiff_vibrations_per_cm": [2030, 2050, 3517], "bonded_neighbours_Å": {"Ge8": "H148 1.54, Ge20 2.45, Ge24 2.45, Ge7 2.50", "Ge11": "N146 1.88, Ge27 2.55, Ge23 2.59", "Ge12": "H145 1.54, N146 1.85, Ge28 2.45, Ge24 2.46", "N146": "H147 1.01, Ge12 1.85, Ge11 1.88", "H148": "Ge8 1.54"}, "loewdin_charges_e": {"Ge8": 0.11, "Ge11": 0.25, "Ge12": 0.48, "N146": -0.82, "H148": -0.01, "mean of all atoms": 0.03}, "gap_eV": {"r²SCAN+rVV10": 0.68, "HSE06-D3(BJ)": 1.01}, "dipole_e_Å": 0.04}]}, "structures": {"about": "Positions in Å of the reacting groups and the atoms that hold them, with the vacuum along +z. The slab is periodic in its plane, so two bonded atoms may be printed a cell apart. The minima and saddles are r²SCAN+rVV10's.", "the path's start": "Ge7 9.05 3.94 14.94; Ge8 11.43 4.02 15.74; Ge11 8.86 7.95 15.35; Ge12 11.35 8.00 15.30; Ge20 11.92 2.13 14.14; Ge23 8.10 6.01 14.05; Ge24 11.89 5.91 14.12; Ge27 8.09 9.96 14.09; Ge28 11.89 10.09 14.13; H145 11.80 8.00 16.77; N146 8.27 7.75 17.09; H147 8.58 8.48 17.72; H148 7.26 7.69 17.16", "saddle 1": "Ge7 9.06 3.92 14.93; Ge8 11.44 3.98 15.75; Ge11 9.18 8.00 14.91; Ge12 11.73 8.00 15.36; Ge20 11.93 2.12 14.12; Ge23 8.03 5.96 14.15; Ge24 11.93 5.86 14.13; Ge27 8.03 10.04 14.15; Ge28 11.93 10.14 14.13; H145 12.62 8.00 16.64; N146 9.89 7.99 16.75; H147 9.76 8.81 17.33; H148 9.77 7.16 17.32", "saddle 2": "Ge7 8.80 3.93 14.74; Ge8 11.13 4.26 15.42; Ge11 8.36 7.72 15.96; Ge12 11.83 7.88 15.33; Ge20 11.93 2.14 14.26; Ge23 8.04 6.10 14.03; Ge24 11.96 5.97 13.85; Ge27 8.14 9.73 14.23; Ge28 11.89 10.07 14.18; H145 12.94 7.83 16.41; N146 10.28 7.28 16.29; H147 10.41 7.52 17.27; H148 10.73 5.65 16.39", "the path's end": "Ge7 8.78 4.01 14.88; Ge8 11.25 4.00 15.27; Ge11 8.21 8.04 15.93; Ge12 11.69 8.06 15.48; Ge20 11.94 1.99 14.06; Ge23 8.05 6.18 14.14; Ge24 11.95 6.04 14.10; Ge27 8.09 9.87 14.15; Ge28 11.91 10.10 14.14; H145 12.74 8.01 16.61; N146 10.05 8.03 16.33; H147 10.17 7.79 17.31; H148 11.58 3.96 16.77"}, "run_times": ["relaxations with the learned potential PET-MAD and D3(BJ) (148 atoms): 43 s on 8 vCPUs (AMD EPYC).", "r²SCAN+rVV10 relaxation in our DFT code, with the learned potential PET-MAD choosing the steps, 13 runs (148 to 150 atoms): 114 to 2,011 s each on 16 vCPUs (AMD EPYC, Intel Xeon).", "r²SCAN+rVV10 single point in our DFT code, with a search for lower electronic states, 16 runs (148 atoms): 208 to 1,705 s each on 16 vCPUs (AMD EPYC, Intel Xeon, Intel Xeon 6975P-C).", "search for the step's paths with the learned potential PET-MAD and D3(BJ) (148 atoms): 1,709 s on 16 vCPUs (AMD EPYC).", "r²SCAN+rVV10 search for saddles and their ends in our DFT code, with the learned potential PET-MAD choosing the steps (148 atoms): 3,798 s on 16 vCPUs (AMD EPYC).", "rev-vdW-DF2 single point in our DFT code, with a search for lower electronic states, 3 runs (148 atoms): 192 to 290 s each on 16 vCPUs (AMD EPYC, AMD EPYC 9755, Intel Xeon).", "RPBE single point in our DFT code, with a search for lower electronic states, 3 runs (148 atoms): 178 to 277 s each on 16 vCPUs (AMD EPYC 9755, Intel Xeon).", "HSE06-D3(BJ) single point in our DFT code, with a search for lower electronic states, 3 runs (148 atoms): 36 to 44 s each on one H100.", "rev-vdW-DF2 single points on 3 structures in our DFT code, with a search for lower electronic states (148 atoms): 1,357 s on 16 vCPUs (Intel Xeon).", "RPBE single points on 3 structures in our DFT code, with a search for lower electronic states (148 atoms): 875 s on 16 vCPUs (AMD EPYC 9755).", "HSE06-D3(BJ) single points on 3 structures in our DFT code, with a search for lower electronic states (148 atoms): 114 s on one H100.", "r²SCAN+rVV10 force constants by finite differences in our DFT code, 5 runs (148 atoms): 1,867 to 3,667 s each on 16 vCPUs (AMD EPYC, AMD EPYC 9755, Intel Xeon 6975P-C).", "search for the lowest product with the learned potential PET-MAD and D3(BJ) (148 atoms): 536 s on 16 vCPUs (Intel Xeon)."]}